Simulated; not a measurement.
{"formula": "Cs3Sr2CaBr9", "space_group": "P-3m1", "property": "electric field gradients and quadrupole couplings", "method": {"name": "r²SCAN+rVV10", "program": "dft", "known_error": "In our tests on 74 crystals, 83 quadrupole couplings of various elements lay typically 10% from the measured ones, and within 25% four times in five, though small ones can be far off."}, "notes": ["The gradients are for atoms at rest. Vzz is the tensor's principal value of largest size. A coupling is the size of eQVzz/h, for the isotope's tabulated quadrupole moment Q (Stone, IAEA, INDC(NDS)-0833, 2021). A site's number counts its element's sites in the structure's order.", "The remaining notes are on the crystal's structure and ground state.", "The gap of a halide in r²SCAN+rVV10 is typically 25 to 35% too narrow, by our tests."], "structure": {"cell": {"a": 8.233, "c": 10.091}, "sites": [["Cs", "1a", 0, 0, 0], ["Cs", "2d", "1/3", "2/3", 0.3335], ["Sr", "2d", "1/3", "2/3", 0.8267], ["Ca", "1b", 0, 0, 0.5], ["Br", "3e", 0.5, 0, 0], ["Br", "6i", 0.1624, 0.8376, 0.6612]], "relaxed_in": "r²SCAN+rVV10", "starting_structure": "a calculated one from the Alexandria database"}, "values": {"sites": {"Cs1": {"Vzz_1e21_V_per_m2": -0.13, "asymmetry": 0.0, "isotope": "133Cs", "quadrupole_coupling_size_MHz": 0.011, "highest_NQR_line_MHz": 0.002}, "Cs2": {"Vzz_1e21_V_per_m2": 0.095, "asymmetry": 0.0, "isotope": "133Cs", "quadrupole_coupling_size_MHz": 0.0079, "highest_NQR_line_MHz": 0.0017}, "Sr": {"Vzz_1e21_V_per_m2": -0.109, "asymmetry": 0.0, "isotope": "87Sr", "quadrupole_coupling_size_MHz": 0.806, "highest_NQR_line_MHz": 0.134}, "Ca": {"Vzz_1e21_V_per_m2": 0.07, "asymmetry": 0.0, "isotope": "43Ca", "quadrupole_coupling_size_MHz": 0.069, "highest_NQR_line_MHz": 0.015}, "Br1": {"Vzz_1e21_V_per_m2": 3.75, "asymmetry": 0.04, "Vzz_axis": "towards a neighbouring Sr", "isotope": "79Br", "quadrupole_coupling_size_MHz": 28.0, "highest_NQR_line_MHz": 14.0}, "Br2": {"Vzz_1e21_V_per_m2": 5.39, "asymmetry": 0.0, "Vzz_axis": "along its bonds to Ca and Sr", "isotope": "79Br", "quadrupole_coupling_size_MHz": 40.3, "highest_NQR_line_MHz": 20.1}}}, "ground_state": {"method": "r²SCAN+rVV10", "program": "dft", "energy_above_hull_meV_per_atom": 29, "magnetic_order": "none"}, "notes_on_the_results": {"notes": ["By Löwdin's projections, Br1's p orbital along the axis of Vzz holds 1.79 electrons, and the two across it 1.84 each on average; Br2's p orbital along the axis of Vzz holds 1.79 electrons, and the two across it 1.85 each on average. These counts move charge from anions to cations, so they compare only between sites with like neighbours, and to about 0.03 electron. In our tests an imbalance of under 0.2 electron followed the gradient poorly."]}, "run_times": {"this_property": ["r²SCAN+rVV10 single point with electric field gradients (15 atoms, 100 k-points): 13 s on 16 vCPUs (Intel Xeon).", "r²SCAN+rVV10 single point (15 atoms, 100 k-points): 11 s on 16 vCPUs (Intel Xeon).", "Together these used 6.4 vCPU-minutes."]}}